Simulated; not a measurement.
{"formula": "Ba4Sm4Zn3PtO15", "space_group": "P6_3mc", "property": "orbital make-up of the electronic states", "method": {"name": "r²SCAN, with Löwdin's projections of the states", "program": "our DFT code", "known_error": "In our tests on 61 crystals, our DFT code and VASP agreed within 0.05 eV on a centre and 1 point on a share nine times in ten, but another choice of orbitals often changes a share by 10 to 60% of itself, and typically moves a centre by 0.1 eV, or by 0.3 for an early metal's d and 0.7 for a metal's p."}, "notes": ["Our DFT code projects the states on free atoms' orbitals, made orthogonal by Löwdin's method, and our own script averages over energy, so counts and shares are approximate.", "A shell's centre is the mean energy of the middle 80% of its filled states, over all its element's atoms, and its marks are the means around their 10% and 90% points. Its count includes its share of the bonds, so a formally empty shell has one too.", "What a shell has below the lowest energy that is counted, as in the 2s bands of N, O and F, is left out, so its count can be short.", "In our tests against measurement (in arXiv:1505.05245 and arXiv:2007.11150), r²SCAN put the d states of Zn and Cd 1.6 to 3.2 eV too high.", "Energies are from the valence-band top, and states are counted down to −12 eV, or −17 for Ba 5p and Zn 3d. A shell may have gaps between its marks, so its centre is a mean and needn't be a level. Weight in a distant band can pull a mark far out, and the centre too.", "The shares of the highest filled and the lowest empty state are means over any states that are degenerate with them. Those within 0.3 eV can differ, since a flatter band nearby can outweigh that state.", "The rest of the states lies in shells that aren't named, such as most elements' outer s, or in no orbital, as between the atoms. Most metals' empty p shells aren't projected on, so their neighbours' counts and shares take in part of that weight.", "The empty d shell of Ba is projected on for the shares, and not for the counts.", "The d shells of Ba and Sm are wide enough to take in part of the neighbours' states, so their weight in the filled states can be too high.", "These states are calculated without spin–orbit coupling, which would split Ba 5p and Pt 5d.", "The remaining notes are on the crystal's structure and ground state.", "Sm is calculated as trivalent, with its 4f electrons held in the core, so their moment and levels are left out. Its PAW file is pslibrary's, regenerated with an added f projector that was set by agreement with VASP.", "Sm's empty 4f level may really lie below the conduction band, and narrow the gap.", "The gap in r²SCAN is usually too narrow, unless a real 4f level lies inside it.", "With spin–orbit coupling a gap in r²SCAN is usually too narrow, so it needn't be nearer the real one than the gap without.", "The ground state's values with spin–orbit coupling are our DFT code's without it, plus the changes that VASP finds in r²SCAN, since our DFT code can't add it with our PAW files that hold 4f electrons in the core."], "caution": "The crystal's structure or ground state is in some doubt; see the notes after the results.", "values": {"filled_shells": {"Ba 5p": {"electrons_per_atom": 5.9, "centre_eV": -11.32, "lower_mark_eV": -11.6, "upper_mark_eV": -10.4}, "Sm 5d": {"electrons_per_atom": 1.3, "centre_eV": -2.95, "lower_mark_eV": -5.9, "upper_mark_eV": -1.4}, "Zn 3d": {"electrons_per_atom": 9.9, "centre_eV": -5.16, "lower_mark_eV": -5.7, "upper_mark_eV": -2.6}, "Pt 5d": {"electrons_per_atom": 7.6, "centre_eV": -3.61, "lower_mark_eV": -6.2, "upper_mark_eV": -0.1}, "O 2p": {"electrons_per_atom": 5.1, "centre_eV": -2.29, "lower_mark_eV": -5.1, "upper_mark_eV": -0.8}}, "shares_within_0.3_eV_of_the_valence_band_top_percent": {"O 2p": 57, "Pt 5d": 34, "Ba 5d": 3, "Sm 5d": 2, "Zn 3d": 1, "the rest": 3}, "shares_within_0.3_eV_of_the_conduction_band_bottom_percent": {"Pt 5d": 41, "O 2p": 36, "Sm 5d": 7, "Ba 5d": 3, "the rest": 13}, "shares_of_the_highest_filled_state_percent": {"O 2p": 59, "Pt 5d": 34, "Ba 5d": 2, "Sm 5d": 1, "Zn 3d": 1, "the rest": 3}, "shares_of_the_lowest_empty_state_percent": {"Pt 5d": 38, "O 2p": 30, "Sm 5d": 14, "Ba 5d": 2, "the rest": 15}}, "structure": {"cell": {"a": 11.676, "c": 6.721}, "sites": [["Ba", "2b", "1/3", "2/3", 0], ["Ba", "6c", 0.1722, 0.8278, 0.3172], ["Sm", "2a", 0, 0, 0.4964], ["Sm", "6c", 0.477, 0.523, 0.662], ["Zn", "6c", 0.1715, 0.8285, 0.8341], ["Pt", "2b", "1/3", "2/3", 0.4771], ["O", "6c", 0.0834, 0.9166, 0.7285], ["O", "6c", 0.2509, 0.7491, 0.6498], ["O", "6c", 0.4173, 0.5827, 0.3181], ["O", "12d", 0.057, 0.3954, 0.9616]], "relaxed_in": "r²SCAN", "starting_structure": "a measured one from the Crystallography Open Database"}, "ground_state": {"method": "r²SCAN", "program": "our DFT code", "energy_above_hull_meV_per_atom": 0, "magnetic_order_without_4f_moments": "none"}, "notes_on_the_results": {"notes": ["The highest energy at which Ba 5p holds most of the states is −11.02 eV, and the next band begins 4.60 eV above that.", "The remaining notes are on the crystal's structure and ground state.", "The ground state's band edges weren't searched for again with spin–orbit coupling, so its gap with that may be too wide."]}, "run_times": {"this_property": ["Our DFT code, r²SCAN single point with density of states, 2 runs (54 atoms, 36 k-points, 324-point k-mesh for the density of states): 4.3 min each on 16 vCPUs (AMD EPYC).", "Of these, the runs added for the analysis of the shells (methods run: r²SCAN) used 69 vCPU-minutes.", "Of these, the runs added for the analysis of the band edges (methods run: r²SCAN) used 69 vCPU-minutes.", "A calculation may also rest on runs that weren't added for it."]}}